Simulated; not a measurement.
{"series": "Ions by the loss of Cl from IrClₙ(OH), in the gas", "what_changes": "the number of Cl ligands, n", "about": "These values are gathered from the members' own records, and the series may have further members that aren't given here. A pair of members is compared in the methods that have both. The methods disagree on it if two put it in opposite orders, each by more than any stated margin, and it's otherwise too close to tell if one is within that margin. Signs are counted likewise. A percentage is null where the mean size is within the margin. Agreement between methods doesn't show that they're right.", "quantities": [{"quantity": "the threshold at 0 K of dissociative attachment, with the electron on what is lost, in eV", "methods_and_checks": ["A threshold is the least energy that an electron has to bring for the parts at rest, with no barrier or resonance calculated, and a negative one means that the step gives out energy. Single points in PySCF, in a triple-zeta basis with diffuse functions (quadruple zeta for CCSD(T)), on ωB97X-D3(BJ) structures, with a shared spin–orbit shift and, unless the value is vertical, zero-point energy. A member may never have been made. Each ion has the lowest form that any start reached. Other isomers weren't searched for, and may lie lower. Thresholds of attachment aren't checked against measurements."], "members": [{"member": "e⁻ + IrCl(OH) → Ir(OH) + Cl⁻", "ωB97M-V": 0.44, "PBE0-D3(BJ)": 0.55, "r²SCAN-D4": 0.63, "B2GP-PLYP-D3(BJ)": 0.45, "CCSD(T)": 0.44}, {"member": "e⁻ + IrCl2(OH) → IrCl(OH) + Cl⁻", "note": "The triplet of IrCl2(OH) lies too close to its singlet to be sure of its spin.", "ωB97M-V": -0.97, "PBE0-D3(BJ)": -0.73, "r²SCAN-D4": -0.68, "B2GP-PLYP-D3(BJ)": -0.72, "CCSD(T)": -0.82}, {"member": "e⁻ + IrCl3(OH) → IrCl2(OH) + Cl⁻", "note": "The triplet of IrCl2(OH) lies too close to its singlet to be sure of its spin.", "ωB97M-V": -1.34, "PBE0-D3(BJ)": -1.0, "r²SCAN-D4": -0.71, "B2GP-PLYP-D3(BJ)": -1.18, "CCSD(T)": -1.25}], "agreement": {"margin": 0.05, "all methods": {"on_each_member's_sign": {"agree": 3, "disagree": 0}, "on_each_pair's_order": {"agree": 2, "disagree": 0, "too_close_to_tell": 1}}, "PBE0-D3(BJ) against ωB97M-V": {"on_each_member's_sign": {"agree": 3, "disagree": 0}, "on_each_pair's_order": {"agree": 3, "disagree": 0}, "mean_difference": 0.23, "mean_absolute_difference_as_percent_of_the_mean_size": 25.1, "mean_absolute_difference_in_changes_between_members_as_percent_of_their_mean_size": 12.9}, "r²SCAN-D4 against ωB97M-V": {"on_each_member's_sign": {"agree": 3, "disagree": 0}, "on_each_pair's_order": {"agree": 2, "disagree": 0, "too_close_to_tell": 1}, "mean_difference": 0.37, "mean_absolute_difference_as_percent_of_the_mean_size": 40.4, "mean_absolute_difference_in_changes_between_members_as_percent_of_their_mean_size": 24.7}, "B2GP-PLYP-D3(BJ) against ωB97M-V": {"on_each_member's_sign": {"agree": 3, "disagree": 0}, "on_each_pair's_order": {"agree": 3, "disagree": 0}, "mean_difference": 0.14, "mean_absolute_difference_as_percent_of_the_mean_size": 15.3, "mean_absolute_difference_in_changes_between_members_as_percent_of_their_mean_size": 13.5}, "CCSD(T) against ωB97M-V": {"on_each_member's_sign": {"agree": 3, "disagree": 0}, "on_each_pair's_order": {"agree": 3, "disagree": 0}, "mean_difference": 0.08, "mean_absolute_difference_as_percent_of_the_mean_size": 8.7, "mean_absolute_difference_in_changes_between_members_as_percent_of_their_mean_size": 8.4}}}, {"quantity": "the threshold at 0 K of dissociative ionisation, in eV", "methods_and_checks": ["A threshold is the least energy that an electron has to bring for the parts at rest, with no barrier or resonance calculated, and a negative one means that the step gives out energy. Single points in PySCF, in a triple-zeta basis with diffuse functions (quadruple zeta for CCSD(T)), on ωB97X-D3(BJ) structures, with a shared spin–orbit shift and, unless the value is vertical, zero-point energy. A member may never have been made. Each ion has the lowest form that any start reached. Other isomers weren't searched for, and may lie lower. The check that follows covers only the members that are marked as within it. On 16 measured thresholds of dissociative ionisation (of halomethanes, three hydrides and three carbonyls), ωB97M-V is off by a mean of 0.25 eV (2.1%), which passes the limit of 3% that was set beforehand, as do its trends."], "members": [{"member": "e⁻ + IrCl(OH) → Ir(OH)⁺ + Cl + 2 e⁻", "ωB97M-V": 12.73, "PBE0-D3(BJ)": 12.71, "r²SCAN-D4": 12.93, "B2GP-PLYP-D3(BJ)": 12.68, "CCSD(T)": 12.73}, {"member": "e⁻ + IrCl2(OH) → IrCl(OH)⁺ + Cl + 2 e⁻", "note": "The methods disagree on the spin of IrCl(OH)⁺: the quintet is lower in PBE0-D3(BJ), by up to 0.07 eV. The relaxed IrCl(OH)⁺ is taken as the singlet in every method. The spin–orbit shift, which is only rough for a transition metal's ions, is 0.33 eV for this value. Its own record has more doubts.", "ωB97M-V": 12.11, "PBE0-D3(BJ)": 12.15, "r²SCAN-D4": 12.07, "B2GP-PLYP-D3(BJ)": 12.16, "CCSD(T)": 12.08}, {"member": "e⁻ + IrCl3(OH) → IrCl2(OH)⁺ + Cl + 2 e⁻", "ωB97M-V": 11.49, "PBE0-D3(BJ)": 11.53, "r²SCAN-D4": 11.61, "B2GP-PLYP-D3(BJ)": 11.33, "CCSD(T)": 11.42}], "agreement": {"margin": 0.05, "all methods": {"on_each_member's_sign": {"agree": 3, "disagree": 0}, "on_each_pair's_order": {"agree": 3, "disagree": 0}}, "PBE0-D3(BJ) against ωB97M-V": {"on_each_member's_sign": {"agree": 3, "disagree": 0}, "on_each_pair's_order": {"agree": 3, "disagree": 0}, "mean_difference": 0.02, "mean_absolute_difference_as_percent_of_the_mean_size": 0.3, "mean_absolute_difference_in_changes_between_members_as_percent_of_their_mean_size": 4.8}, "r²SCAN-D4 against ωB97M-V": {"on_each_member's_sign": {"agree": 3, "disagree": 0}, "on_each_pair's_order": {"agree": 3, "disagree": 0}, "mean_difference": 0.0933, "mean_absolute_difference_as_percent_of_the_mean_size": 1.0, "mean_absolute_difference_in_changes_between_members_as_percent_of_their_mean_size": 19.4}, "B2GP-PLYP-D3(BJ) against ωB97M-V": {"on_each_member's_sign": {"agree": 3, "disagree": 0}, "on_each_pair's_order": {"agree": 3, "disagree": 0}, "mean_difference": -0.0533, "mean_absolute_difference_as_percent_of_the_mean_size": 0.7, "mean_absolute_difference_in_changes_between_members_as_percent_of_their_mean_size": 16.9}, "CCSD(T) against ωB97M-V": {"on_each_member's_sign": {"agree": 3, "disagree": 0}, "on_each_pair's_order": {"agree": 3, "disagree": 0}, "mean_difference": -0.0333, "mean_absolute_difference_as_percent_of_the_mean_size": 0.3, "mean_absolute_difference_in_changes_between_members_as_percent_of_their_mean_size": 5.6}}}, {"quantity": "the threshold at 0 K of dissociative attachment, with the electron on what remains, in eV", "methods_and_checks": ["A threshold is the least energy that an electron has to bring for the parts at rest, with no barrier or resonance calculated, and a negative one means that the step gives out energy. Single points in PySCF, in a triple-zeta basis with diffuse functions (quadruple zeta for CCSD(T)), on ωB97X-D3(BJ) structures, with a shared spin–orbit shift and, unless the value is vertical, zero-point energy. A member may never have been made. Each ion has the lowest form that any start reached. Other isomers weren't searched for, and may lie lower. Thresholds of attachment aren't checked against measurements."], "members": [{"member": "e⁻ + IrCl(OH) → Ir(OH)⁻ + Cl", "note": "The doublet of Ir(OH)⁻ lies too close to its quartet to be sure of its spin.", "ωB97M-V": 2.86, "PBE0-D3(BJ)": 2.84, "r²SCAN-D4": 2.89, "B2GP-PLYP-D3(BJ)": 2.71, "CCSD(T)": 2.59}, {"member": "e⁻ + IrCl2(OH) → IrCl(OH)⁻ + Cl", "note": "The triplet of IrCl2(OH) lies too close to its singlet to be sure of its spin.", "ωB97M-V": 0.16, "PBE0-D3(BJ)": 0.39, "r²SCAN-D4": 0.53, "B2GP-PLYP-D3(BJ)": 0.27, "CCSD(T)": 0.12}, {"member": "e⁻ + IrCl3(OH) → IrCl2(OH)⁻ + Cl", "ωB97M-V": -0.81, "PBE0-D3(BJ)": -0.32, "r²SCAN-D4": 0.12, "B2GP-PLYP-D3(BJ)": -0.51, "CCSD(T)": -0.69}], "agreement": {"margin": 0.05, "all methods": {"on_each_member's_sign": {"agree": 2, "disagree": 1}, "on_each_pair's_order": {"agree": 3, "disagree": 0}}, "PBE0-D3(BJ) against ωB97M-V": {"on_each_member's_sign": {"agree": 3, "disagree": 0}, "on_each_pair's_order": {"agree": 3, "disagree": 0}, "mean_difference": 0.233, "mean_absolute_difference_as_percent_of_the_mean_size": 19.3, "mean_absolute_difference_in_changes_between_members_as_percent_of_their_mean_size": 13.9}, "r²SCAN-D4 against ωB97M-V": {"on_each_member's_sign": {"agree": 2, "disagree": 1}, "on_each_pair's_order": {"agree": 3, "disagree": 0}, "mean_difference": 0.443, "mean_absolute_difference_as_percent_of_the_mean_size": 34.7, "mean_absolute_difference_in_changes_between_members_as_percent_of_their_mean_size": 24.5}, "B2GP-PLYP-D3(BJ) against ωB97M-V": {"on_each_member's_sign": {"agree": 3, "disagree": 0}, "on_each_pair's_order": {"agree": 3, "disagree": 0}, "mean_difference": 0.0867, "mean_absolute_difference_as_percent_of_the_mean_size": 14.6, "mean_absolute_difference_in_changes_between_members_as_percent_of_their_mean_size": 12.3}, "CCSD(T) against ωB97M-V": {"on_each_member's_sign": {"agree": 3, "disagree": 0}, "on_each_pair's_order": {"agree": 3, "disagree": 0}, "mean_difference": -0.0633, "mean_absolute_difference_as_percent_of_the_mean_size": 11.2, "mean_absolute_difference_in_changes_between_members_as_percent_of_their_mean_size": 10.6}}}]}